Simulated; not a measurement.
{"formula": "AgPdZr2F11", "space_group": "C2/m", "property": "effective masses", "method": {"name": "r²SCAN without spin–orbit coupling or phonons, as the bare bands' conductivity masses, averaged over each edge's carriers at 300 K", "program": "The DFT code and BoltzTraP2 26.3.1"}, "notes": ["A carrier's mass is the harmonic mean over directions.", "The distance to the next band is the least at one k-point, among the states within 0.1 eV of the edge.", "The masses are averaged over magnetic domains.", "The moments are held in their order, which a real crystal may have lost at 300 K. Another order, even of nearly the same energy, can halve or double a heavy mass.", "Values are capped at 50 mₑ. A heavier mass is only rough, and the interpolation's noise can make it far too light.", "The remaining notes are on the crystal's structure and ground state.", "r²SCAN can choose the wrong magnetic order, or give one to a crystal that really has none."], "caution": "Some of these results are doubtful; see the notes after them.", "values": {"electron_mass_mₑ": "over 50", "electron_masses_by_direction_mₑ": {"at 5° from a": "over 50", "along b": "over 50", "at 5° from the normal to the ab plane": "over 50"}, "electron_density_of_states_mass_mₑ": 27, "effective_density_of_conduction_states_at_300_K_per_cm3": 3.5e+21, "distance_to_the_next_conduction_band_of_its_spin_eV": 0.0, "hole_mass_mₑ": 7.5, "hole_masses_by_direction_mₑ": {"along b": 2.5, "along a": "over 50", "normal to the ab plane": "over 50"}, "hole_density_of_states_mass_mₑ": 17, "effective_density_of_valence_states_at_300_K_per_cm3": 1.7e+21, "distance_to_the_next_valence_band_of_its_spin_eV": 0.0}, "structure": {"cell": {"a": 9.469, "b": 6.992, "c": 7.842, "beta": 116.38}, "sites": [["Ag", "2a", 0, 0, 0], ["Pd", "2c", 0, 0, 0.5], ["Zr", "4i", 0.4933, 0, 0.7638], ["F", "2d", 0, 0.5, 0.5], ["F", "4g", 0, 0.3362, 0], ["F", "4i", 0.2556, 0, 0.6534], ["F", "4i", 0.2764, 0, 0.1071], ["F", "8j", 0.0168, 0.2151, 0.3079]], "relaxed_in": "r²SCAN", "starting_structure": "a measured one from the Crystallography Open Database"}, "ground_state": {"method": "r²SCAN", "program": "dft", "energy_above_hull_meV_per_atom": 21, "magnetic_order": "antiferromagnetic"}, "notes_on_the_results": {"notes": ["Electrons: 80 mₑ at 5° from a, 100 along b and 230 at 5° from the normal to the ab plane, with a harmonic mean of 110. Their density-of-states mass, with all bands and valleys, is 27.1 mₑ. At the edge's own wavevector, the next band of its spin lies 0.03 eV higher. Among the states within 0.1 eV of the edge, that vertical distance falls to zero.", "Holes: 2.54 mₑ along b, over 190 along a and over 190 normal to the ab plane, with a harmonic mean of 7.50. Their density-of-states mass, with all bands and valleys, is 16.7 mₑ. At the edge's own wavevector, the next band of its spin lies 0.16 eV lower. Among the states within 0.1 eV of the edge, that vertical distance falls to zero.", "The gap of these bands, 1.39 eV, is well under HSE06's, 3.16, so their edges may be other states than the real ones, or have other shapes.", "The magnetic cell is twice as large as the crystal's primitive cell. That folds the bands, so the next band can be the same one, brought from another wavevector.", "The remaining notes are on the crystal's structure and ground state.", "Without a U, the gap in r²SCAN of a compound with moments on an open d shell can be several times too narrow."], "on_the_method": {"known_error": "We have no test on magnets or on bands as narrow as its electrons' and holes', whose masses depend strongly on the functional, and whose real carriers often hop as small polarons."}}, "run_times": {"this_property": ["r²SCAN single point with band energies, 6 runs (30 atoms, 96 k-points, spin-polarised): from 35 s (bands at 2 k-points) to 16 min (bands at 320 k-points) on 16 vCPUs (AMD EPYC), summing to 33 min.", "BoltzTraP2, band interpolation and Boltzmann transport (30 atoms, 8 bands, 488 irreducible k-points): 9 s on 4 vCPUs (AMD EPYC).", "Together these used 8.9 vCPU-hours."]}}